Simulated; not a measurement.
{"material": "amorphous SiO₂/largely crystalline HfO₂ with an oxide layer of 75% Al and 25% Zr", "family": "dipole layers between amorphous silica and largely crystalline hafnia", "design": {"dopant": "Al", "codopant": "Zr", "share": 25}, "added_cations_1e14_per_cm2": {"Al": 5.44, "Zr": 1.81}, "method": "Learned potentials made this structure. NEP89 quenched the two films, and PET-MAD relaxed them, and then, with every mass set to 25 u, melted the middle of the stack at 5000 K, held it at 3200 K for 4.5 ps, cooled it to 1400 K in 9 ps and then to 100 K, and relaxed it. r²SCAN at 500 eV (PAW, Γ point, dipole correction) then relaxed it for up to 12 steps, towards 0.12 eV/Å. Atoms tagged 0 stayed where the potentials put them, and those tagged 2 moved as one body. The undoped stacks' and crystalline oxides' values were calculated beforehand in the DFT code, with the same PAW files. A threshold shift is the vacuum step of a blank, which is the same stack with a layer of HfO₂, less this stack's.", "check_against_measurements": "This method missed its check: for six elements, differences between mean shifts were 0.32 V off, where 0.25 was allowed and predicting no change gives 0.44. That supports a large change's direction, and not its size. The other quantities are unchecked. Measured with Al alone, in other stacks: +40 mV for each 10¹⁴/cm² (Suarez-Segovia et al., IEEE Electron Device Letters), and +0.12 V for 0.56 nm of its oxide (Zheng et al., IEEE Transactions on Electron Devices, 2022). No measured shift was compared for Zr.", "limits": "There is no silicon channel, gate metal or fixed charge, and the layer was put at the interface by hand. The potentials have no explicit long-range electrostatics. PET-MAD's energies favour large dipoles more than r²SCAN's do, so it probably exaggerates differences between layers. The slab's free faces can set its gap. The melt's height is fixed by an assumed volume for each oxide, which the added thickness mostly repeats.", "note": "This is one small glass. Its step scatters from glass to glass by 0.6 to 1.2 V, depending on the layer, so only the mean of many is a prediction. A state's shares are as the DFT code divides it among the atoms, and another division would give other shares.", "zero_of_the_shifts": "The blank only adds HfO₂ to HfO₂, which should shift nothing, yet its vacuum step lies 0.26 ± 0.05 V from that of the stack with no layer, for an unknown cause. So the zero of these shifts is unsure by about that much, and those from the blank were mostly more negative than the measured ones.", "threshold_shift_of_all_cells_V": {"mean": 0.137, "standard_error": 0.077, "cells": 126, "mean_from_the_stack_with_no_layer": 0.397}, "r2SCAN": {"vacuum_step_hafnia_less_silica_eV": -2.468, "slab_gap_eV": 3.53, "highest_filled_state_shares": {"O": 0.96, "Si": 0.02, "Hf": 0.0, "Zr": 0.0, "Al": 0.01}, "lowest_empty_state_shares": {"O": 0.39, "Si": 0.0, "Hf": 0.61, "Zr": 0.0, "Al": 0.0}, "threshold_shift_V": 0.884, "largest_force_left_eV_per_angstrom": 0.043, "dopants": {"Al": {"effective_coordination_number": 4.11, "oxygen_bond_angstrom": 1.802, "share_of_its_oxygens_on_Si": 0.58, "share_of_its_oxygens_on_Hf": 0.37}, "Zr": {"effective_coordination_number": 4.97, "oxygen_bond_angstrom": 2.057, "share_of_its_oxygens_on_Si": 0.55, "share_of_its_oxygens_on_Hf": 0.36}}, "Si_O_Si_bridges": 41, "oxygens_on_one_Si": 14, "O_O_bonds": 0}, "structure_from_the_learned_potentials": {"cell_angstrom": [10.5, 10.5, 29.0], "elements": "O O Si O O O O Si O O O Si O O O Si O Si Si O O O O O O O Si O Si Si O O O Si O O Si O Si O Si O O O O Si O O Si O Si O O O O Si O O Si O O Si Si O O Si Si O Si Si O O O Hf O Hf O Hf Hf Hf Hf Hf O O O O O Hf O O O O O O O Hf O Hf O Hf O Hf O O Hf O Hf O Hf O O O Hf O O O O Hf O O O O O Hf O Hf Hf O O O Hf O Hf O O O O Hf O Hf O O O O O Zr O Al O Al O O Al O Al Al O O O O O O O Zr Al", "tags": "011101100111100111110100110110010101000001100110000011000111101100001101111222121222221211121211222122211122121111222122121211211211111122222121111111111111111111111", "positions_angstrom": [[8.967, 6.445, 8.47], [10.171, 0.051, 12.759], [1.321, 3.766, 12.218], [2.99, 8.445, 12.573], [9.405, 0.626, 8.356], [8.984, 6.555, 13.683], [5.135, 6.6, 10.141], [9.169, 3.607, 6.601], [5.308, 5.463, 5.642], [5.386, 3.329, 13.464], [8.365, 8.861, 12.587], [9.28, 8.245, 13.774], [2.233, 0.327, 12.16], [7.286, 8.563, 8.234], [1.901, 3.538, 7.883], [0.76, 0.862, 11.918], [8.395, 0.289, 10.82], [2.046, 4.386, 9.256], [9.59, 10.435, 9.766], [2.918, 9.472, 10.037], [4.008, 9.13, 7.723], [3.636, 4.7, 9.394], [6.119, 5.39, 8.075], [0.86, 5.498, 9.143], [2.246, 6.788, 14.51], [4.477, 3.296, 15.924], [3.455, 10.267, 8.718], [9.294, 4.927, 10.601], [3.28, 9.719, 11.61], [6.698, 5.622, 6.523], [3.082, 10.198, 5.561], [0.44, 0.603, 10.352], [2.336, 0.606, 7.894], [8.571, 10.469, 12.401], [7.866, 4.524, 6.176], [0.571, 2.36, 12.485], [9.377, 0.523, 6.729], [7.292, 7.122, 6.167], [1.704, 3.716, 6.28], [3.676, 7.601, 5.427], [1.979, 0.696, 6.3], [4.788, 10.362, 11.629], [7.144, 3.587, 15.549], [3.804, 6.419, 7.607], [4.608, 0.813, 9.241], [3.835, 2.635, 13.104], [6.368, 2.154, 11.044], [8.884, 2.026, 6.277], [8.414, 7.812, 9.144], [9.402, 3.874, 8.186], [4.685, 5.792, 8.798], [0.396, 0.261, 6.152], [1.67, 3.674, 10.65], [2.675, 3.794, 13.145], [2.661, 4.949, 5.718], [9.754, 5.168, 9.091], [0.123, 4.007, 5.919], [0.328, 4.953, 12.74], [5.616, 4.027, 15.046], [5.911, 7.408, 12.638], [7.611, 7.374, 10.496], [7.172, 8.71, 6.6], [6.34, 6.689, 11.269], [3.942, 2.286, 11.523], [8.358, 9.813, 6.231], [4.127, 9.036, 6.106], [3.829, 6.07, 6.024], [2.122, 2.226, 5.724], [2.016, 8.287, 13.895], [5.023, 1.282, 10.795], [5.762, 9.239, 5.934], [9.626, 8.823, 9.526], [7.646, 6.476, 19.119], [7.09, 2.773, 17.611], [9.261, 1.746, 15.701], [3.816, 9.291, 22.038], [0.314, 5.41, 23.518], [2.063, 1.454, 23.141], [3.786, 8.578, 17.706], [7.311, 4.047, 22.048], [5.748, 5.532, 19.422], [2.064, 6.706, 23.146], [9.054, 5.457, 21.566], [7.316, 7.854, 23.573], [9.052, 0.206, 21.555], [0.314, 7.852, 23.569], [3.848, 9.817, 19.709], [0.313, 4.044, 22.043], [5.805, 9.62, 17.8], [2.805, 1.976, 18.988], [3.906, 0.108, 16.567], [5.566, 8.176, 21.757], [10.198, 4.124, 15.378], [2.062, 5.456, 21.563], [0.065, 7.05, 16.32], [0.435, 8.062, 17.929], [7.311, 2.602, 23.571], [7.313, 9.293, 22.038], [9.06, 2.93, 21.754], [9.064, 5.014, 19.421], [9.063, 8.176, 21.754], [0.312, 9.292, 22.04], [7.308, 0.16, 23.512], [0.329, 4.142, 19.987], [7.201, 8.06, 18.0], [0.336, 9.483, 19.952], [9.059, 1.456, 23.14], [5.562, 2.93, 21.757], [1.929, 0.327, 19.35], [5.565, 5.458, 21.564], [5.3, 1.958, 18.421], [4.324, 7.987, 15.949], [0.227, 2.668, 16.919], [5.72, 4.355, 17.846], [3.815, 0.157, 23.511], [2.065, 2.927, 21.751], [0.314, 2.6, 23.564], [9.118, 0.068, 19.398], [5.561, 0.207, 21.553], [3.814, 7.851, 23.568], [7.264, 4.135, 19.98], [2.064, 8.177, 21.754], [5.224, 7.302, 18.663], [5.565, 6.706, 23.151], [2.058, 9.583, 14.809], [3.776, 3.274, 17.833], [5.561, 1.452, 23.141], [9.062, 9.056, 18.019], [3.795, 4.597, 19.646], [0.305, 0.159, 23.511], [5.743, 0.329, 19.462], [7.622, 1.376, 19.073], [1.832, 5.402, 19.303], [7.283, 9.465, 19.932], [0.002, 6.496, 19.121], [8.934, 3.698, 17.889], [7.31, 5.41, 23.528], [9.062, 6.707, 23.15], [3.81, 2.599, 23.57], [3.814, 4.043, 22.045], [2.06, 0.204, 21.558], [1.846, 4.19, 17.693], [3.813, 5.409, 23.52], [2.391, 7.127, 18.373], [3.646, 1.428, 14.103], [5.837, 7.562, 14.711], [7.151, 7.34, 16.251], [6.742, 3.454, 12.169], [6.915, 1.12, 16.359], [2.726, 0.6, 15.348], [1.876, 9.532, 17.795], [8.313, 3.676, 13.087], [8.974, 5.189, 12.285], [7.83, 0.905, 13.472], [8.005, 0.226, 15.122], [5.58, 10.493, 16.204], [6.386, 9.628, 14.948], [1.741, 1.8, 16.164], [0.402, 8.002, 13.51], [0.068, 1.265, 18.569], [9.04, 9.24, 15.022], [5.523, 5.574, 14.821], [6.911, 5.18, 11.705], [0.433, 5.981, 14.701], [8.752, 3.195, 14.753]]}, "structure_after_r2SCAN": {"cell_angstrom": [10.5, 10.5, 29.0], "elements": "O O Si O O O O Si O O O Si O O O Si O Si Si O O O O O O O Si O Si Si O O O Si O O Si O Si O Si O O O O Si O O Si O Si O O O O Si O O Si O O Si Si O O Si Si O Si Si O O O Hf O Hf O Hf Hf Hf Hf Hf O O O O O Hf O O O O O O O Hf O Hf O Hf O Hf O O Hf O Hf O Hf O O O Hf O O O O Hf O O O O O Hf O Hf Hf O O O Hf O Hf O O O O Hf O Hf O O O O O Zr O Al O Al O O Al O Al Al O O O O O O O Zr Al", "tags": "011101100111100111110100110110010101000001100110000011000111101100001101111222121222221211121211222122211122121111222122121211211211111122222121111111111111111111111", "positions_angstrom": [[8.967, 6.445, 8.47], [10.18, -0.112, 12.728], [1.329, 3.603, 12.175], [2.999, 8.227, 12.451], [9.405, 0.626, 8.356], [8.954, 6.363, 13.623], [5.134, 6.608, 10.124], [9.169, 3.607, 6.601], [5.308, 5.463, 5.642], [5.372, 3.134, 13.39], [8.387, 8.7, 12.537], [9.299, 8.036, 13.699], [2.227, 0.124, 12.178], [7.286, 8.563, 8.234], [1.901, 3.538, 7.883], [0.778, 0.698, 11.901], [8.409, 0.202, 10.804], [2.044, 4.379, 9.252], [9.607, 10.397, 9.738], [2.909, 9.418, 9.995], [4.008, 9.13, 7.723], [3.628, 4.711, 9.408], [6.119, 5.39, 8.075], [0.86, 5.498, 9.143], [2.225, 6.515, 14.377], [4.414, 3.031, 15.785], [3.455, 10.267, 8.718], [9.276, 4.897, 10.581], [3.289, 9.564, 11.566], [6.698, 5.622, 6.523], [3.082, 10.198, 5.561], [0.47, 0.516, 10.331], [2.336, 0.606, 7.894], [8.586, 10.309, 12.362], [7.866, 4.524, 6.176], [0.593, 2.197, 12.455], [9.377, 0.523, 6.729], [7.292, 7.122, 6.167], [1.704, 3.716, 6.28], [3.676, 7.601, 5.427], [1.979, 0.696, 6.3], [4.792, 10.225, 11.596], [7.112, 3.269, 15.468], [3.804, 6.419, 7.607], [4.608, 0.813, 9.241], [3.817, 2.449, 13.077], [6.361, 2.031, 11.015], [8.884, 2.026, 6.277], [8.414, 7.812, 9.144], [9.402, 3.874, 8.186], [4.685, 5.792, 8.798], [0.396, 0.261, 6.152], [1.678, 3.595, 10.614], [2.658, 3.612, 13.144], [2.661, 4.949, 5.718], [9.754, 5.168, 9.091], [0.123, 4.007, 5.919], [0.301, 4.764, 12.677], [5.603, 3.764, 14.977], [5.917, 7.274, 12.592], [7.617, 7.327, 10.48], [7.172, 8.71, 6.6], [6.36, 6.598, 11.21], [3.901, 2.137, 11.493], [8.358, 9.813, 6.231], [4.127, 9.036, 6.106], [3.829, 6.07, 6.024], [2.122, 2.226, 5.724], [2.018, 8.02, 13.76], [5.019, 1.167, 10.791], [5.762, 9.239, 5.934], [9.65, 8.789, 9.504], [7.58, 6.103, 18.975], [7.049, 2.453, 17.534], [9.229, 1.453, 15.599], [3.757, 8.863, 21.848], [0.256, 4.981, 23.328], [2.005, 1.026, 22.951], [3.74, 8.22, 17.554], [7.253, 3.619, 21.858], [5.687, 5.174, 19.246], [2.006, 6.278, 22.956], [8.996, 5.029, 21.376], [7.258, 7.426, 23.382], [8.993, -0.222, 21.364], [0.255, 7.424, 23.378], [3.793, 9.432, 19.532], [0.255, 3.615, 21.853], [5.77, 9.265, 17.644], [2.732, 1.609, 18.836], [3.892, -0.17, 16.456], [5.508, 7.748, 21.567], [10.168, 3.819, 15.258], [2.004, 5.028, 21.372], [0.012, 6.752, 16.202], [0.391, 7.725, 17.817], [7.253, 2.174, 23.38], [7.255, 8.864, 21.848], [9.002, 2.502, 21.564], [9.016, 4.659, 19.253], [9.004, 7.748, 21.564], [0.254, 8.864, 21.849], [7.25, -0.268, 23.322], [0.274, 3.754, 19.805], [7.16, 7.705, 17.868], [0.282, 9.076, 19.769], [9.001, 1.028, 22.95], [5.504, 2.502, 21.566], [1.868, -0.045, 19.17], [5.507, 5.03, 21.374], [5.245, 1.635, 18.323], [4.309, 7.704, 15.795], [0.196, 2.347, 16.781], [5.664, 4.025, 17.674], [3.757, -0.271, 23.321], [2.007, 2.499, 21.561], [0.256, 2.172, 23.373], [9.063, -0.301, 19.224], [5.502, -0.221, 21.362], [3.756, 7.423, 23.378], [7.206, 3.731, 19.779], [2.006, 7.749, 21.564], [5.168, 6.943, 18.503], [5.507, 6.278, 22.96], [2.071, 9.292, 14.702], [3.713, 2.904, 17.678], [5.503, 1.024, 22.951], [9.007, 8.698, 17.866], [3.734, 4.214, 19.471], [0.247, -0.269, 23.321], [5.687, -0.04, 19.289], [7.561, 0.995, 18.958], [1.776, 5.036, 19.135], [7.226, 9.071, 19.765], [-0.048, 6.13, 18.979], [8.909, 3.338, 17.748], [7.252, 4.982, 23.338], [9.004, 6.279, 22.96], [3.752, 2.171, 23.38], [3.755, 3.615, 21.855], [2.002, -0.224, 21.368], [1.79, 3.847, 17.526], [3.755, 4.981, 23.33], [2.339, 6.763, 18.22], [3.66, 1.201, 14.031], [5.867, 7.289, 14.617], [7.198, 7.009, 16.124], [6.71, 3.348, 12.096], [6.889, 0.803, 16.3], [2.728, 0.311, 15.219], [1.833, 9.174, 17.619], [8.273, 3.513, 13.012], [8.935, 5.043, 12.249], [7.833, 0.722, 13.446], [8.005, -0.044, 15.06], [5.557, 10.182, 16.078], [6.417, 9.343, 14.848], [1.718, 1.474, 16.045], [0.402, 7.759, 13.386], [0.017, 0.882, 18.414], [9.08, 9.005, 14.967], [5.53, 5.312, 14.751], [6.889, 5.067, 11.634], [0.419, 5.702, 14.597], [8.711, 2.894, 14.632]]}, "run_times": ["melt and quench of 2 cells with the learned potential PET-MAD, 64 runs (165 atoms): 2,112 to 6,407 s each on 4 vCPUs (AMD EPYC, Intel Xeon).", "r²SCAN relaxation, 128 runs (165 atoms): 99 to 1,020 s each on 16 vCPUs (AMD EPYC, Intel Xeon).", "HSE06 single point, 3 runs (165 atoms): 383 to 416 s each on 16 vCPUs (AMD EPYC)."]}